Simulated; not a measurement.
{"formula": "BaSbF6", "space_group": "C2/m", "property": "a calculation that gave no result", "of": {"calculation": "the phonons' Boltzmann equation", "settings": {"functional": "r2SCAN", "temperature": 300, "grain": 100}}, "method": {"name": "the phonons' Boltzmann equation, for the crystal as relaxed in r²SCAN", "program": "dft"}, "notes": ["The remaining notes are on the crystal's structure and ground state.", "r²SCAN can choose the wrong magnetic order, or give one to a crystal that really has none."], "caution": "Some of these results are doubtful; see the notes after them.", "structure": {"cell": {"a": 11.282, "b": 6.553, "c": 6.517, "beta": 125.19}, "sites": [["Ba", "2a", 0, 0, 0], ["Sb", "2d", 0, 0.5, 0.5], ["F", "4i", 0.2805, 0, 0.2466], ["F", "8j", 0.0171, 0.2802, 0.2975]], "relaxed_in": "r²SCAN", "starting_structure": "a calculated one from the Alexandria database"}, "ground_state": {"method": "r²SCAN", "program": "dft", "energy_above_hull_meV_per_atom": 193, "magnetic_order": "antiferromagnetic"}, "notes_on_the_results": {"notes": ["The conductivity isn't settled, since the fitted force constants miss the harmonic forces by 5.3%, where the limit is 5%. That is a failure of the fit, which in a magnet or a metal can come of the electrons changing their state as the atoms move.", "The remaining notes are on the crystal's structure and ground state.", "Where a spin is spread over several atoms, as here, the gap in r²SCAN was typically about half of HSE06's in our tests.", "By the formula's charges, its Sb has a partly filled s shell, so in the real crystal those ions may split into two valences, and have no moments. In our tests the lowest forms of BaBiO₃, SrBiO₃ and BiO₂ had two Bi sites and no moments."]}, "run_times": {"this_calculation": ["Drawing of randomly displaced supercells: 1 s on 4 vCPUs (AMD EPYC).", "r²SCAN single point, 90 runs (spin-polarised): from 15 s (48 atoms, 6 k-points) to 70 s (80 atoms, 6 k-points) on 16 vCPUs, summing to 55 min.", "PBEsol single point (16 atoms, 24 k-points, spin-polarised): 15 s on 4 vCPUs (AMD EPYC).", "PBEsol relaxation, 3 runs (16 atoms, spin-polarised): from 11 s (63 k-points, 2 steps) to 22 s (63 k-points, 14 steps) on 16 vCPUs, summing to 52 s.", "PBEsol single point with band energies, 2 runs (16 atoms, 108 k-points, spin-polarised): 20 s (bands at 80 k-points) and 21 s (bands at 70 k-points) on 16 vCPUs (AMD EPYC).", "PBEsol DFPT permittivity and Born charges with their ground state (16 atoms, 108 k-points, 600-point k-mesh for the field's response in a reduced basis, spin-polarised): 5.6 min on 16 vCPUs (AMD EPYC).", "phono3py, harmonic phonons, after a fit of force constants to given forces (8 atoms, 1,210 q-points): 47 s on 16 vCPUs (AMD EPYC).", "Together these used 17 vCPU-hours."]}}